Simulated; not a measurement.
{"formula": "SrMoO4", "space_group": "Cmcm", "property": "band gap under pressure", "method": {"name": "r²SCAN, from cells of slightly less and more volume with the shape and atoms relaxed, at 0 K", "program": "dft", "known_error": "In our tests of r²SCAN on nine mostly stiff crystals without moments, the gap's dE/d ln V was on average 1.0 eV from the measured one and its dE/dP 7 meV per GPa, though a soft crystal's error per GPa can be many times that."}, "notes": ["The remaining notes are on the crystal's structure and ground state.", "In a wide-gap oxide of Ti, V, Nb, Ta, Mo or W, the gap in r²SCAN is typically 0 to 15% below the measured edge of absorption, by our tests."], "structure": {"cell": {"a": 7.632, "b": 6.79, "c": 7.669}, "sites": [["Sr", "4c", 0, 0.1236, 0.25], ["Mo", "4c", 0, 0.6313, 0.25], ["O", "8f", 0, 0.2106, 0.5669], ["O", "8g", 0.1847, 0.474, 0.25]], "relaxed_in": "r²SCAN", "starting_structure": "a calculated one from the Open Quantum Materials Database"}, "values": {"gap_slope_with_pressure_meV_per_GPa": -24.3, "gap_slope_with_log_volume_eV": 1.18, "least_direct_gap_slope_with_log_volume_eV": 1.18, "hydrostatic_bulk_modulus_GPa": 48.6}, "measured": ["Measured on SrMoO4 (I41/a): bulk modulus 73 GPa.", "Measured on SrMoO4 (I41/a): bulk modulus 73 GPa (from elastic constants compiled in Landolt-Börnstein)."], "ground_state": {"method": "r²SCAN", "program": "dft", "energy_above_hull_meV_per_atom": 64, "band_gap_eV": 4.38, "magnetic_order": "none"}, "notes_on_the_results": {"notes": ["With 2% less and more volume (steps of 0.02 in ln V), and the shape and atoms relaxed, the pressure changes by +1.03 and −0.92 GPa, which is a bulk modulus of 48.6 GPa. Each 1% of volume changes a by 0.38%, b by 0.34% and c by 0.28%.", "The r²SCAN gap changes by −24 meV when squeezed and by +23 meV when stretched, so dE/d ln V is 1.18 eV and dE/dP is −24.3 meV per GPa.", "The gap stays direct, so the least direct gap has nearly the same slope.", "The remaining notes are on the crystal's structure and ground state.", "The crystal lies 64 meV per atom above another structure of this formula, one from the Materials Project in space group I4_1/a."]}, "run_times": {"this_property": ["r²SCAN relaxation in a fixed cell, 6 runs (12 atoms, 192 k-points): from 7 s (1 step) to 14 s (4 steps) on 16 vCPUs (AMD EPYC), summing to 64 s.", "r²SCAN single point with band energies, 3 runs (12 atoms, 63 k-points, bands at 42 k-points): 11 to 12 s each on 4 vCPUs (AMD EPYC), summing to 35 s.", "Together these used 19 vCPU-minutes."]}}